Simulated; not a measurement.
{"material": "amorphous Ta₇₄Zr₂₆ oxide", "nominal_atomic_percent": {"O": 70.33, "Ta": 21.96, "Zr": 7.72}, "how_its_cells_were_made": "The learned potential PET-MAD-S 1.6 cooled 6 melts of about 100 atoms (starting temperature 4100 to 4500 K) at 91 to 99 K/ps, with its pressure corrected to DFT's, to 45% of their starting temperature, and then to 300 K in a few ps. VASP, in r²SCAN+rVV10 without spin, then relaxed each glass's atoms and volume at 0 K. Springs kept the hot anions from pairing. So fast a quench leaves more disorder than a real glass has, and the composition may really crystallise or unmix.", "cell": "Number 3 of 6. One cell's values scatter about the glass's.", "atoms_in_the_cell": {"O": 69, "Ta": 22, "Zr": 7}, "structure": {"method": "A learned potential's quench, last relaxed in r²SCAN+rVV10 by our DFT code.", "cubic_cell_side_angstrom": 10.924, "positions_angstrom": {"O": [[10.07, 5.14, 3.74], [1.34, 2.09, 9.87], [4.75, 8.46, 5.93], [6.51, 10.63, 8.38], [0.95, 7.15, 2.99], [8.71, 3.26, 4.3], [9.15, 10.19, 9.96], [8.55, 0.87, 7.44], [1.46, 0.44, 2.78], [4.03, 3.99, 6.16], [9.72, 9.74, 6.46], [0.74, 4.56, 5.99], [6.82, 3.18, 7.28], [9.72, 0.61, 4.36], [0.1, 9.06, 0.88], [7.19, 8.07, 7.17], [5.73, 5.9, 7.44], [4.27, 5.01, 2.01], [6.79, 0.53, 10.91], [2.91, 7.27, 10.08], [9.44, 0.34, 1.76], [10.25, 8.95, 3.59], [3.15, 0.4, 6.85], [3.0, 6.42, 6.81], [8.14, 7.52, 3.75], [5.63, 8.29, 3.29], [2.55, 9.45, 1.11], [1.54, 9.81, 9.22], [3.34, 6.45, 4.29], [8.15, 9.0, 1.46], [3.6, 7.24, 1.68], [2.5, 2.78, 7.51], [7.91, 5.18, 5.9], [4.83, 8.66, 8.84], [2.87, 8.99, 3.74], [2.25, 2.76, 1.32], [5.12, 1.21, 5.45], [3.64, 2.27, 3.81], [3.95, 0.43, 9.68], [3.46, 4.31, 10.23], [0.64, 6.55, 7.64], [10.63, 4.43, 10.66], [8.8, 6.21, 10.01], [7.37, 0.87, 3.27], [1.44, 8.66, 6.1], [4.72, 10.89, 2.76], [10.0, 6.79, 5.52], [8.57, 2.65, 1.22], [9.26, 1.91, 9.64], [0.27, 7.23, 10.27], [7.72, 3.89, 9.74], [1.54, 1.91, 5.09], [1.87, 4.28, 3.49], [9.69, 8.02, 8.36], [1.91, 5.44, 0.92], [9.51, 4.65, 7.89], [7.32, 9.66, 4.94], [7.37, 8.41, 9.7], [0.51, 0.65, 7.4], [10.84, 2.67, 2.78], [5.55, 6.29, 10.27], [9.49, 6.56, 1.47], [5.21, 9.26, 0.56], [6.1, 3.34, 4.52], [5.73, 2.77, 2.2], [5.86, 5.76, 4.55], [9.72, 2.77, 6.48], [1.35, 4.71, 8.9], [7.25, 5.1, 1.91]], "Ta": [[10.54, 5.83, 9.14], [9.85, 6.94, 3.26], [1.67, 3.7, 10.72], [5.96, 4.51, 6.14], [10.69, 8.02, 6.72], [9.13, 2.01, 3.0], [5.44, 10.33, 9.89], [1.78, 2.27, 3.13], [1.62, 8.62, 10.58], [2.36, 5.86, 2.77], [2.14, 4.75, 7.13], [8.45, 3.0, 8.24], [4.37, 9.06, 2.24], [3.33, 1.96, 5.86], [8.61, 0.78, 0.08], [5.84, 4.52, 2.93], [9.61, 4.55, 5.53], [6.1, 7.37, 8.7], [3.88, 5.98, 0.14], [3.11, 7.86, 5.48], [5.55, 1.44, 3.61], [10.03, 0.83, 6.27]], "Zr": [[2.18, 0.8, 8.57], [8.23, 9.7, 8.04], [9.17, 8.19, 0.0], [8.61, 4.66, 0.46], [8.39, 9.83, 3.28], [6.58, 7.86, 5.12], [1.11, 9.47, 2.69]]}}, "density": {"method": "The volume that VASP's r²SCAN+rVV10 gave after the learned potential's quench.", "known_error": "It was 4% from the measured density (root mean square) in 45 oxide glasses and dense films.", "g_per_cm3": 7.29}, "thermal_conductivity": {"method": "Calculated by the harmonic theory of Allen and Feldman, in r²SCAN+rVV10 without spin, by our plane-wave PAW DFT code. That relaxed the cell's atoms again at its volume, to 0.003 eV/Å, and found its force constants by perturbation theory, at 500 eV and Γ. They were interpolated to 4×4×4 wavevectors, with the long-ranged forces of the Born charges. A mode's diffusivity sums its couplings to the others by the heat flux, and we gave that sum's delta function a Gaussian's standard deviation of 1.2 meV, which is four spacings of the lower half of the modes. The modes have Bose–Einstein statistics, and the structure is frozen at every temperature. Anharmonicity, the long free paths of sound waves, any electrons' heat and a film's interfaces are left out.", "known_error": "It usually reads low, and it failed its check on films. For about 55 bulk oxide glasses at room temperature, it gave a median 0.8 of the measured value, and 0.65 to 1.1 for eight in ten. About a quarter of those were measured as diffusivities, which we multiplied by our own heat capacities. For 19 oxide and nitride films the median was 0.8 too, but that range was 0.5 to 1.6, and it predicted the changes between one laboratory's films no better than assuming none. In–Zn and In–Ga–Zn oxides read 0.45 to 0.75, and no oxide of Hf or Zr could be checked. Other temperatures are nearly unchecked, and the cold values can be much lower still, as Si₃N₄'s was at 100 K.", "at_300_k_w_per_m_k": 0.728, "along_x_y_and_z_at_300_k_w_per_m_k": [0.705, 0.747, 0.732], "by_temperature_w_per_m_k": {"100 K": 0.366, "150 K": 0.499, "200 K": 0.599, "250 K": 0.673, "300 K": 0.728, "400 K": 0.8, "500 K": 0.842, "600 K": 0.867}}, "dielectric_response": {"method": "Perturbation theory in r²SCAN+rVV10 by our DFT code, on a shifted 2×2×2 mesh, with the ions' part from the harmonic modes at Γ. One soft mode can dominate that part in a cell.", "known_error": "These weren't themselves checked against measurements. In 356 oxide cells both constants were a median 2% above those of a method in VASP, whose static constant erred by about 25% against measured oxides. That one was 1.6 to 1.8 times too high for five of nine films with much La or Zr, and only 0.4 to 0.6 of the four highest measured constants, those of Nb₂O₅, SrTa₂O₆, LaLuO₃ and a bismuth borate.", "electronic_dielectric_constant": 4.44, "static_dielectric_constant": 20.9, "mean_born_charges_e": {"O": -2.51, "Ta": 6.09, "Zr": 5.59}}, "run_times": ["r²SCAN+rVV10 relaxation, perturbation theory with a field and Allen–Feldman sums in our DFT code (98 atoms): 602 s on 16 vCPUs (AMD EPYC)."]}